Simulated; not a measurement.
{"formula": "EuRhAl4Si2", "space_group": "P4/mmm", "property": "magnetic ordering temperature, exchange couplings and magnons", "method": {"name": "r²SCAN+U (U = 5.4 eV on Eu) linear response, with a classical Monte Carlo", "program": "The DFT code and UppASD 6.0.2"}, "notes": ["These values belong to the calculated collinear order, which may well not be the real one, and another order would have others.", "The spins are turned slightly, with all the electrons free to relax, and the energy is mapped on E = −Σ J e·e over pairs of unit vectors, so a positive J favours parallel spins.", "The model leaves out anisotropy, which can hold a collinear order against a small gain.", "The Curie–Weiss temperature is much rougher than an ordering temperature, and can have the wrong sign where couplings compete.", "A coupling's neighbours are the number of such pairs that an atom of its first site has, on average.", "The remaining notes are on the crystal's structure and ground state.", "r²SCAN puts Eu's filled 4f levels too high, which narrows the gap of a compound of divalent Eu or closes it, and its volume can be 5% too small.", "r²SCAN can choose the wrong magnetic order in a metal."], "caution": "Some of these results are doubtful; see the notes after them.", "values": {"neel_temperature_K": null, "mean_field_temperature_K": null, "curie_weiss_temperature_K": -5.5, "model_keeps_the_order": false, "magnon_bandwidth_meV": null, "mean_spins_with_what_they_induce_μB": {"Eu": 7.02}, "chief_couplings": [{"pair": "Eu–Eu", "distance_Å": 4.17, "neighbours": 4, "spins": "opposed", "J_meV": 0.39}, {"pair": "Eu–Eu", "distance_Å": 5.9, "neighbours": 4, "spins": "parallel", "J_meV": -0.36}, {"pair": "Eu–Eu", "distance_Å": 8.23, "neighbours": 2, "spins": "parallel", "J_meV": 0.29}, {"pair": "Eu–Eu", "distance_Å": 9.33, "neighbours": 8, "spins": "opposed", "J_meV": -0.28}, {"pair": "Eu–Eu", "distance_Å": 10.12, "neighbours": 8, "spins": "parallel", "J_meV": -0.06}, {"pair": "Eu–Eu", "distance_Å": 11.8, "neighbours": 4, "spins": "parallel", "J_meV": 0.15}, {"pair": "Eu–Eu", "distance_Å": 12.44, "neighbours": 16, "spins": "opposed", "J_meV": -0.06}]}, "structure": {"cell": {"a": 4.172, "c": 8.226}, "sites": [["Eu", "1a", 0, 0, 0], ["Rh", "1b", 0, 0, 0.5], ["Al", "4i", 0, 0.5, 0.3321], ["Si", "2h", 0.5, 0.5, 0.1425]], "relaxed_in": "r²SCAN", "starting_structure": "a measured one from the Crystallography Open Database"}, "measured": ["The measured Néel temperature of its Eu atoms is 11.7 K, to an incommensurate order, by heat capacity, on a single crystal (Maurya et al., Scientific Reports, 2015).", "The measured Weiss temperature is 6.9 K, in the basal plane, from the magnetic susceptibility, on a single crystal (Maurya et al., Scientific Reports, 2015).", "A measured Weiss temperature is the intercept of a fit, and depends on the range that is fitted and on the crystal field as well as on the exchange."], "ground_state": {"method": "r²SCAN", "program": "dft", "energy_above_hull_meV_per_atom": 0, "magnetic_order": "antiferromagnetic", "kind_of_order_is_decided_in_this_method": false}, "notes_on_the_results": {"notes": ["Europium's couplings are weak, so they can be sensitive to the PAW data, to the U, and to the orbitals on which that acts, which here are orthogonalised pseudo-atomic ones.", "In this calculation it is a metal.", "All of one atom's couplings add up to: Eu +0.77 meV. In such a sum each counts as positive where it favours this order. The model fades them out between 12 and 24 Å, and each sum is of the faded ones, though the chief couplings are given whole. Couplings that aren't listed change these sums markedly. In the model, parallel spins lie 1.1 meV per spin above this order, with the structure held.", "Cooled in UppASD, the model ends in a spiral or canted state, 1.7 meV per spin below this order. That gain is 81.3% of the cooled state's energy. In that state the Eu–Eu pairs at 4.17 Å that are opposed in this order have a mean cosine of +0.20, and the Eu–Eu pairs at 5.90 Å that are parallel in this order have a mean cosine of −0.60.", "In a classical Monte Carlo (UppASD) the cooled state orders at 12 K, against 16 K in mean field. Since that state isn't the collinear order that was calculated, neither of its temperatures is given as a value. Couplings from small turns may not hold so far from the calculated order, so they suggest only that turning some spins would lower it.", "The response is on a k-mesh of 432 points, with a smearing of 0.1 eV.", "A metal's distant couplings converge slowly. In our test on 142 metals of up to 16 atoms, by the force theorem, a k-mesh 1.5 times as fine, with the couplings faded out by 36 Å, changed the mean-field temperature by a median 1%. It changed those stiffnesses and magnon speeds that we would give as values by a median 3%, and one in ten by over 14%, and it reversed the order's stability against small turns in 9 of the metals.", "The remaining notes are on the crystal's structure and ground state.", "The magnetic order is undecided, since the lowest states are too close to rank with confidence."]}, "run_times": {"this_property": ["r²SCAN+U single point (16 atoms, 64 k-points, spin-polarised, light settings): 14 s on 4 vCPUs (AMD EPYC).", "r²SCAN+U single point with exchange couplings (16 atoms, 432 k-points, spin-polarised): 18 min on 16 vCPUs (Intel Xeon).", "UppASD, classical Heisenberg Monte Carlo temperature scan with the model's ground state (2 spins and 408 couplings per cell, supercells of some thousands of spins): 6.1 min on 2 vCPUs (AMD EPYC).", "Together these used 5.1 vCPU-hours."]}}